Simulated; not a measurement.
{"formula": "InAlP2", "space_group": "P-4m2", "property": "point defect", "of": {"defect": "interstitial P"}, "method": {"name": "r²SCAN supercell at one k-point, searched from several starting structures in PBEsol, corrected for its size, and set against HSE06's band edges, with the energies of the states that are stable or nearly so from a larger supercell of 96 atoms", "program": "VASP 6.6.1, with our DFT code for the band edges and the permittivity, and pydefect 0.10.1 for the correction", "known_error": "This sort of defect wasn't checked systematically, but donors' levels deeper than 0.1 eV were 0.4 eV from measured ones on average, and anion vacancies' 0.6 eV; formation energies were 0.5 eV off for Schottky and Frenkel pairs, nearly all in halides, and a like calculation of neutral oxygen vacancies was 0.8 eV off; those tests had no larger supercell."}, "notes": ["The remaining notes are on the crystal's structure and ground state.", "The gap in r²SCAN is typically 20 to 30% too narrow, by our tests."], "caution": "Some of these results are doubtful; see the notes after them.", "structure": {"cell": {"a": 4.017, "c": 5.693}, "sites": [["In", "1a", 0, 0, 0], ["Al", "1c", 0.5, 0.5, 0.5], ["P", "2g", 0, 0.5, 0.2725]], "relaxed_in": "r²SCAN", "starting_structure": "a calculated one, made by putting other elements into a structure from the Materials Project or the Crystallography Open Database and relaxing it with the learned potential PET-OMat"}, "values": {"host_band_gap_eV": 2.27, "stable_charges": [1, 0, -1], "transition_levels": [{"charges": "+1/0", "above_valence_band_eV": 1.04, "below_conduction_band_eV": 1.23}, {"charges": "0/-1", "above_valence_band_eV": 1.36, "below_conduction_band_eV": 0.91}], "formation_energy_with_fermi_level_at_valence_band_top_eV": {"+3": 1.87, "+2": 2.21, "+1": 1.86, "0": 2.91, "-1": 4.26}, "formation_energy_with_fermi_level_in_mid_gap_eV": 2.91, "growth_for_these_energies": {"favours_the_defect": "most", "chemical_potentials_from_elements_at_0_K_eV": {"P": 0.0}, "in_equilibrium_with": ["the phases into which the crystal would decompose, in its place", "elemental P"]}, "opposite_growth": {"chemical_potentials_from_elements_at_0_K_eV": {"P": -0.76}, "in_equilibrium_with": ["the phases into which the crystal would decompose, in its place", "elemental In", "solid AlP from the Materials Project"], "adds_to_formation_energy_eV": 0.75}, "unpaired_electrons": {"+1": 0, "0": 1, "-1": 0}, "capture_of_a_carrier": {"charge_before": 1, "captures": "electron", "zero_phonon_line_eV": 1.23, "relaxation_energy_eV": 1.1, "mean_phonon_energy_meV": null, "huang_rhys_factor": null, "classical_barrier_to_nonradiative_capture_eV": null, "emission_peak_if_radiative_eV": null, "emission_width_at_300_K_eV": null}}, "ground_state": {"method": "r²SCAN", "program": "our DFT code", "energy_above_hull_meV_per_atom": 14, "magnetic_order": "none"}, "notes_on_the_results": {"notes": ["Charges from +3 to −3 were calculated, in a supercell of 48 atoms whose images lie 10.6 Å apart. There, at one mean-value k-point, away from Γ, VASP relaxed 36 defect structures with PBEsol, and then, with r²SCAN, the best at each charge that the defect held. A relaxation stops, often at its first step in the second functional, once it is predicted to gain under 4 meV more in the first or 8 meV in the second, and that gain is counted. One that runs out of steps may have up to 50 meV left. The size correction (after Kumagai and Oba) uses a static permittivity of 10.9.", "Aligned by the mean electrostatic potential, HSE06's valence-band top lies 0.28 eV below r²SCAN's, and its conduction-band bottom 0.08 eV above r²SCAN's, whose gap is 1.92 eV with the supercell's settings. Unless it is said below, a deep level stays put while those edges move, so its depth changes by that edge's shift.", "With r²SCAN, VASP also relaxed the states that are stable or nearly so in a larger supercell, of 96 atoms whose images lie 13.9 Å apart, and corrected them likewise. That changed their energies by +0.10 eV at +3, +0.04 eV at +2, −0.08 eV at +1, −0.02 eV at 0, +0.03 eV at 0 with the hole trapped and −0.13 eV at −1. The results include those changes, while the structures, the relaxation that follows a capture and any other state's energy are the first cell's. Counting from the valence-band top, the first cell alone gave (+3/+1) at 0.08 eV; (+1/0) at 0.99 eV; (0/−1) at 1.47 eV. A still larger cell might move (0/−1) by up to as much again, either way.", "At a charge of −1, it has 1 Al at 2.23 Å, 1 P at 2.26 Å and 2 In at 2.61 Å, and one P atom has moved 1.2 Å away from it. At a charge of 0, with one unpaired electron and 71% of the atoms' spin on two P, it has 1 P at 2.15 Å and 1 Al at 2.27 Å, and one P atom has moved 1.1 Å away from it. At a charge of +1, it has 2 P at 2.20 to 2.23 Å and 1 Al at 2.24 Å, and one Al atom has moved 0.9 Å away from it.", "At a charge of +3 it or the atoms near it can rearrange, but the best such structure that was found misses being stable by 0.01 eV where it comes nearest: it has 4 P at 2.31 Å.", "These energies put the crystal 14 meV per atom above its competing phases of other formulas, which is within the functional's error, so it is taken as level with them, which narrows the chemical potentials' range or fixes them.", "At a charge of +1 the defect can capture an electron from the conduction-band bottom, which frees 1.23 eV. The atoms then rearrange, by 29.6 amu^½ Å in mass-weighted distance, and give 1.10 eV to phonons, so the emission peaks at 0.13 eV. Of that relaxation, 0.05 eV is the correction for the cell's size, mostly for the ions' polarisation beyond it. The motion and its forces are only those within the cell. An atom moves by 1.5 Å or more, so that distance is too long if a like site lies nearer. By the forces that set off that motion, the phonons' mean energy is 8 meV, and so the Huang–Rhys factor is 143. That makes the band 0.22 eV wide at half its height in the cold, and 0.56 eV at 300 K. The two states' parabolas cross 0.00 eV up, which is the classical barrier to capture without light. Any error in HSE06's gap passes into these energies. One pair of parabolas doesn't describe so long a move, so the phonons' energy, the Huang–Rhys factor and the barrier can't be trusted. By these energies so much of what the capture frees goes to phonons that it would hardly give light, so its peak and width are only for information. In our tests in GaN, this method's emission peaks were 0.15 to 0.9 eV too low.", "With the Fermi level at the valence-band top, the formation energy is 8.07 eV at a charge of −2 and 10.43 eV at −3. By these runs those charges are never stable, and in a larger cell the defect may not keep them.", "The size correction reaches 1.9 eV in the first supercell, so the energy at a charge of +3 is less sure. Each charge's spin was chosen in PBEsol, at a k-point that splits degenerate levels, so a higher one may be the true one. Only its likeliest places were calculated, so a lower one may have been missed. Only the nearest neighbours are listed, so longer bonds may be left out.", "The remaining notes are on the crystal's structure and ground state.", "Another structure of this formula, one from Alexandria in space group I-42d, lies 14 meV per atom below the crystal."]}, "run_times": {"this_property": ["Our DFT code, r²SCAN single point (4 atoms, 96 k-points): 8 s on 4 vCPUs (Intel Xeon Platinum 8259CL).", "Our DFT code, HSE06 single point with band energies (4 atoms, 108 k-points, bands at 2 k-points): 9 s on 16 vCPUs (AMD EPYC).", "Our DFT code, r²SCAN single point with band energies (4 atoms, 245 k-points, bands at 4 k-points): 7 s on 4 vCPUs (AMD EPYC 7R43).", "Our DFT code, r²SCAN DFPT Γ-point phonons, permittivity and Born charges with their ground state (4 atoms, 150 k-points, 700-point k-mesh for the density and further k-points of its own for the field's response): 51 s on 4 vCPUs (Intel Xeon).", "pydefect, finite-size charge corrections, 52 runs: 2 to 3 s each on 4 vCPUs, summing to 1.9 min.", "Its runs, timed or not, include those on the perfect crystal, and any on an element, but not those behind its hull of competing phases."]}}